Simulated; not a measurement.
{"formula": "C6H10Cl6O2", "space_group": "P2_1/c", "property": "band gap under pressure", "method": {"name": "r²SCAN+rVV10, from cells of slightly less and more volume with the shape and atoms relaxed, at 0 K", "program": "dft", "known_error": "In our tests of r²SCAN on nine mostly stiff crystals without moments, the gap's dE/d ln V was on average 1.0 eV from the measured one and its dE/dP 7 meV per GPa, though a soft crystal's error per GPa can be many times that."}, "notes": ["Its molecules, chains or layers are only weakly bound to one another, so the modulus, and any slope per GPa, is rough.", "The remaining notes are on the crystal's structure and ground state.", "In a crystal of molecules, the gap in r²SCAN+rVV10 was typically 35 to 45% narrower than by G₀W₀ in our tests."], "caution": "Some of these results are doubtful; see the notes after them.", "structure": {"cell": {"a": 5.827, "b": 9.2, "c": 11.951, "beta": 107.53}, "sites": [["C", "4e", 0.0009, 0.1492, 0.0191], ["C", "4e", 0.1744, 0.5477, 0.4498], ["C", "4e", 0.4506, 0.0341, 0.2993], ["H", "4e", 0.078, 0.691, 0.5701], ["H", "4e", 0.0474, 0.2406, 0.0799], ["H", "4e", 0.1015, 0.5102, 0.3587], ["H", "4e", 0.347, 0.6013, 0.4609], ["H", "4e", 0.4059, 0.0509, 0.2049], ["O", "4e", 0.2215, 0.0757, 0.0263], ["Cl", "4e", 0.2334, 0.5211, 0.1409], ["Cl", "4e", 0.3111, 0.6307, 0.8216], ["Cl", "4e", 0.3381, 0.1831, 0.3608]], "relaxed_in": "r²SCAN+rVV10", "starting_structure": "a measured one from the Crystallography Open Database"}, "values": {"gap_slope_with_pressure_meV_per_GPa": 26.5, "gap_slope_with_log_volume_eV": -0.28, "least_direct_gap_slope_with_log_volume_eV": -0.1, "hydrostatic_bulk_modulus_GPa": 10.5}, "ground_state": {"method": "r²SCAN+rVV10", "program": "dft", "energy_above_hull_meV_per_atom": 272, "band_gap_eV": 3.88, "magnetic_order": "none"}, "notes_on_the_results": {"notes": ["With 2% less and more volume (steps of 0.02 in ln V), and the shape and atoms relaxed, the pressure changes by +0.23 and −0.19 GPa, which is a bulk modulus of 10.5 GPa. Each 1% of volume changes a by 0.29%, b by 0.27% and c by 0.43%, and the angles too.", "The r²SCAN+rVV10 gap changes by +6 meV when squeezed and by −5 meV when stretched, so dE/d ln V is −0.28 eV and dE/dP is 26.5 meV per GPa.", "The least direct gap changes by +2 meV when squeezed and by −2 meV when stretched, so its dE/d ln V is −0.10 eV and its dE/dP is 9.6 meV per GPa.", "A slope of under 1 eV in the volume is within the method's error, so even its sign is unsure.", "The remaining notes are on the crystal's structure and ground state.", "Its volume ends 8% smaller than in the measured structure from which it began. The calculation leaves out thermal and zero-point expansion."]}, "run_times": {"this_property": ["r²SCAN+rVV10 relaxation in a fixed cell, 9 runs (48 atoms, 72 k-points): from 23 s (1 step) to 77 s (9 steps) on 16 vCPUs, summing to 7.8 min.", "r²SCAN+rVV10 single point with band energies, 3 runs (48 atoms, 16 k-points): from 15 s (bands at 18 k-points) to 24 s (bands at 49 k-points) on 16 vCPUs (Intel Xeon), summing to 54 s.", "Together these used 2.3 vCPU-hours."]}}